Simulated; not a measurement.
{"step": "C6H6* → CHCHCHCHCHCH*", "abbreviations": {"C6H6": "benzene, C6H6"}, "face": "Ir(100)", "about": "Part of a network of reactions for the thermal atomic layer deposition of Ir on itself. The slab was cut from the crystal at rev-vdW-DF2's lattice (a = 3.859 Å), and is 7.7 Å thick, with its lowest 60% of atoms held. In rev-vdW-DF2 its surface energy is 22% above that of the lowest face that was tried, (111). In rev-vdW-DF2's tests of this slab with Cl, CO and an adatom, a finer k-mesh than the energies' moved an energy of adsorption by up to 0.009 eV (0.5%), a wider cell (where the site was the same) by 0.02 eV (0.9%), and more held layers by 0.06 eV (3.3%), where the percentages are of those energies' mean size. This face is as it was cut. A real clean Ir(100) takes on a denser, nearly hexagonal top layer, which many adsorbates undo, and which wasn't calculated.", "method": "Plane-wave PAW DFT in our DFT code. rev-vdW-DF2 made the structures and vibrations, from starts that learned potentials proposed, and r²SCAN+rVV10, optB88-vdW and RPBE are single points on those structures. optB88-vdW is close kin to rev-vdW-DF2, so their agreement shows little, and RPBE has no dispersion, so it binds large fragments too weakly. A star marks what is adsorbed. Each fragment is alone in its cell on a clean face, where a film that grows is crowded and rough. Energies are electronic, with no zero-point energy unless they say so. The slab is Ir80, with its lowest 48 atoms held, in a cell of 1.19 nm² by 22.5 Å, with a dipole correction. Its k-mesh is 2×2 shifted for structures and 3×3 shifted for energies, which are extrapolated from a Gaussian smearing of 0.2 eV. Each energy had a search for lower electronic states. rev-vdW-DF2's also tested for a magnet, and the other methods have spin only where it found one. Wavenumbers are with the slab held still, so by the reduced mass the stretch of a bond to one of its atoms is too low, by up to about half where that atom is much the lighter. Reactants and products are each at their lowest found, and apart, from runs that aren't among those timed here. Free molecules and solids were relaxed in rev-vdW-DF2 too, in cells and meshes of their own, and each method has one cutoff for them and the slab. Atoms count as bonded within 1.22 times the sum of their covalent radii plus 0.1 Å, and hollows of different stacking aren't told apart.", "search": "The learned potential PET-MAD began 18 scans and 40 guesses with the bonds half made, and refined the lowest, which it also tried at 24 other places. Another learned potential climbed from 32 copies of the lowest tops. DFT tried 2 of the lowest paths, and a lower one may exist. Moves between sites and conformers are taken to be faster than the step. One calculator jumped between all these structures, which is the likely cause of any warning on its trajectory's energy.", "known_errors": ["Against 15 barriers of small molecules on Ru, Rh, Ir and NiAl, derived from measurements (three are those of functionals that match molecular beams, one of them RPBE), the mean absolute error was 0.41 eV (46% of the mean size) in rev-vdW-DF2, 0.50 (55%) in r²SCAN+rVV10, 0.35 (39%) in optB88-vdW and 0.16 (18%) in RPBE. On average rev-vdW-DF2 put the 7 from the gas 0.56 eV (77%) too low, the 5 splittings on the surface 0.29 eV (31%) too low and the 3 recombinations 0.28 eV (22%) too high. In rev-vdW-DF2, 29 differences between them of over 0.2 eV (0.87 on average) were 58% off, and 86% had the right sign. So rev-vdW-DF2 missed our pass mark (0.2 eV and 25%, with differences under 50% off and 85% right in sign). RPBE met it. Trends between faces are barely tested. No measured case had a halogen, a precursor or a large ligand, or was on Mo or a silicide.", "A random 162 steps were searched again on PET-MAD alone, about three times as hard and from another seed. In rev-vdW-DF2 its top was over 0.1 eV lower (about 14% of a typical barrier) in 24, and that much higher in 11. Only 10 of the lower ones were converged saddles that lead to the products, and those were at most 0.5 eV lower.", "As a test of the program alone, VASP made r²SCAN+rVV10 single points on the same structures for 1099 steps of smaller fragments without spin. Its barriers differed from our DFT code's by a mean 0.004 eV (0.6% of their mean size), and by at most 0.03."], "outcome": "The top is a saddle that was converged on DFT's forces, with a negative curvature along its mode. DFT relaxations from its two sides gave the structures before and after it. Those could stop at 0.05 eV/Å, so either may be a shelf and no true minimum.", "top_above_the_reactants_eV": {"rev-vdW-DF2": 1.53, "r²SCAN+rVV10": 1.52, "optB88-vdW": 1.58, "RPBE": 1.56, "range": "0.06 eV, 4% of their mean size (0.06 eV without RPBE)"}, "top_above_the_free_molecule_eV": {"rev-vdW-DF2": -1.58, "r²SCAN+rVV10": -2.06, "optB88-vdW": -1.33, "RPBE": 0.14, "range": "2.20 eV, 172% of their mean size (0.73 eV without RPBE)", "signs": "differ, but only by RPBE's"}, "reaction_energy_eV": {"rev-vdW-DF2": 0.27, "r²SCAN+rVV10": 0.19, "optB88-vdW": 0.31, "RPBE": 0.31, "range": "0.12 eV, 44% of their mean size (0.12 eV without RPBE)", "signs": "agree"}, "rates": {"about": "By transition-state theory, at kT/h over the highest in free energy of the top and the two sides, with no tunnelling, diffusion or count of equivalent paths. Where two fragments meet, a constant is per site, and is to be multiplied by both coverages. The adsorbate's atoms vibrate harmonically on a rigid slab, with imaginary modes and those under 50 cm⁻¹ raised to that, which understates the entropy of what is loosely bound.", "°C": [200, 300, 400], "forward": {"rev-vdW-DF2_zero_point_change_to_the_top_eV": -0.08, "rev-vdW-DF2_prefactor_over_the_top_at_300_°C_per_s": "3.5e+12", "log10_rate_constant_per_s": {"rev-vdW-DF2": [-2.9, -0.2, 1.7], "r²SCAN+rVV10": [-2.8, -0.1, 1.8], "optB88-vdW": [-3.5, -0.6, 1.4], "RPBE": [-3.3, -0.5, 1.5], "range": [0.7, 0.5, 0.4], "range_without_RPBE": [0.7, 0.5, 0.4]}}, "backward": {"rev-vdW-DF2_zero_point_change_to_the_top_eV": 0.0, "rev-vdW-DF2_prefactor_over_the_top_at_300_°C_per_s": "1.1e+13", "log10_rate_constant_per_s": {"rev-vdW-DF2": [-0.4, 2.0, 3.6], "r²SCAN+rVV10": [-1.1, 1.4, 3.1], "optB88-vdW": [-0.5, 1.9, 3.6], "RPBE": [-0.3, 2.1, 3.7], "range": [0.8, 0.7, 0.6], "range_without_RPBE": [0.7, 0.6, 0.5]}}, "from_the_gas": {"about": "Of an ideal gas that is trapped at every collision, and then either leaves or takes this step, on 15 sites a nm².", "collisions_per_site_and_s_at_10_Pa": [9100.0, 8300.0, 7700.0], "log10_chance_per_collision": {"rev-vdW-DF2": [0.0, 0.0, 0.0], "r²SCAN+rVV10": [0.0, 0.0, 0.0], "optB88-vdW": [0.0, 0.0, 0.0], "RPBE": [-5.8, -5.5, -5.3], "range": [5.8, 5.5, 5.3], "range_without_RPBE": [0.0, 0.0, 0.0]}}}, "in_rev-vdW-DF2": {"apart": {"C6H6*": "C to 1 Ir (×6)", "CHCHCHCHCHCH*": "C to 2 Ir (×2); C to 1 Ir (×4)"}, "along_the_path": {"before": {"eV_against_the_top_on_the_structures_mesh": -1.56, "parting_C3–C5_Å": 1.43, "bonded": "C to 1 Ir (×6)"}, "top": {"eV_against_the_top_on_the_structures_mesh": 0.0, "parting_C3–C5_Å": 2.09, "bonded": "C to 1 Ir (×4); C to 2 Ir (×2)"}, "after": {"eV_against_the_top_on_the_structures_mesh": -0.38, "parting_C3–C5_Å": 2.71, "bonded": "C to 1 Ir (×4); C to 2 Ir (×2)"}}, "at_the_top": {"bonds_to_the_slab_Å": {"C1–Ir(s)": [2.14], "C3–Ir(s)": [2.09, 2.24], "C5–Ir(s)": [2.09, 2.24], "C7–Ir(s)": [2.14], "C9–Ir(s)": [2.23], "C11–Ir(s)": [2.23]}, "own_bonds_Å": {"C1–C3": 1.44, "C5–C7": 1.44, "C7–C9": 1.46, "C1–C11": 1.46, "C9–C11": 1.43}, "bader_charge_e": -0.3, "bader_charges_e": {"C1": -0.07, "C3": -0.22, "C5": -0.22, "C7": -0.07, "C9": -0.06, "C11": -0.06}, "work_function_eV": {"clean": 5.81, "with_it": 4.7}, "d_band_centre_of_the_bonded_atoms_when_clean_eV": -2.02, "largest_move_of_a_slab_atom_Å": 0.19, "wavenumbers_cm-1": "414i 120 155 189 350 364 407 455 467 487 547 572 788 798 809 826 859 891 908 936 958 1087 1141 1150 1191 1214 1336 1358 1384 1414 3005 3006 3021 3022 3060 3070", "structure_Å": "C1 0.00 0.00 2.17; H2 0.61 0.61 2.85; C3 0.61 -1.24 1.77; H4 1.54 -1.46 2.30; C5 -0.86 -2.72 1.77; H6 -0.64 -3.65 2.30; C7 -2.11 -2.11 2.17; H8 -2.72 -2.72 2.85; C9 -2.43 -0.69 2.17; H10 -3.41 -0.43 2.59; C11 -1.42 0.32 2.17; H12 -1.68 1.30 2.59; Ir(s) 0.53 0.26 0.11; Ir(s) 0.50 -2.60 0.18; Ir(s) -2.36 -2.64 0.11; Ir(s) -2.31 0.20 0.13"}}, "notes": ["No barrier was sought between the gas and its adsorbed state."], "run_times": ["a search for a fragment's poses with the learned potential PET-MAD (92 atoms): 662 s on 16 vCPUs (AMD EPYC).", "a search for a step's saddles with the learned potential PET-MAD (92 atoms): 493 s on 16 vCPUs (AMD EPYC).", "rev-vdW-DF2 search for a saddle and its ends in our DFT code, with the learned potential PET-MAD choosing the steps (92 atoms): 1,608 s on 16 vCPUs (Intel Xeon).", "rev-vdW-DF2 relaxation of a slab in our DFT code (80 atoms): 58 s on 16 vCPUs (Intel Xeon).", "rev-vdW-DF2 single point on a slab in our DFT code, with a search for lower electronic states, 3 runs (80 to 92 atoms): 42 to 606 s each on 16 vCPUs (AMD EPYC, Intel Xeon).", "r²SCAN+rVV10 single point on a slab in our DFT code, with a search for lower electronic states, 2 runs (80 to 92 atoms): 184 to 259 s each on 16 vCPUs (AMD EPYC, Intel Xeon).", "optB88-vdW single point on a slab in our DFT code, with a search for lower electronic states, 2 runs (80 to 92 atoms): 99 to 123 s each on 16 vCPUs (Intel Xeon).", "RPBE single point on a slab in our DFT code, with a search for lower electronic states, 2 runs (80 to 92 atoms): 84 to 148 s each on 16 vCPUs (Intel Xeon).", "searches for saddles and their ends with a learned potential, and not DFT (92 atoms): 20 s on one shared H100.", "rev-vdW-DF2 force constants of an adsorbate by finite differences in our DFT code, 2 runs (92 atoms): 990 to 1,534 s each on 16 vCPUs (Intel Xeon)."]}